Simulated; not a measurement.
{"formula": "CsTlMnCl4", "space_group": "P2_1/m", "property": "effective masses", "method": {"name": "r²SCAN+U+rVV10 without spin–orbit coupling or phonons, as the bare bands' conductivity masses, averaged over each edge's carriers at 300 K", "program": "The DFT code and BoltzTraP2 26.3.1", "known_error": "We have no test on magnets, whose masses depend strongly on the functional and the U."}, "notes": ["A carrier's mass is the harmonic mean over directions.", "The distance to the next band is the least at one k-point, among the states within 0.1 eV of the edge.", "Spin–orbit coupling on its heavy atoms can change the masses markedly.", "The moments are held in their order, which a real crystal may have lost at 300 K. Another order, even of nearly the same energy, can halve or double a heavy mass.", "Values are capped at 50 mₑ. A heavier mass is only rough, and the interpolation's noise can make it far too light.", "These masses can depend strongly on the U, and with the same U two codes differed by a quarter in one of our tests. Real carriers in such a crystal may hop as small polarons, which are left out.", "Coordinates of k are in the reciprocal axes of the conventional cell.", "The remaining notes are on the crystal's structure and ground state.", "In our tests on five chlorides and bromides, the gap in r²SCAN with a U was up to 1.5 eV too narrow.", "With spin–orbit coupling a gap in r²SCAN+U+rVV10 is usually too narrow, so it needn't be nearer the real one than the gap without.", "r²SCAN+U+rVV10 can choose the wrong magnetic order, or give one to a crystal that really has none."], "structure": {"cell": {"a": 6.428, "b": 7.179, "c": 10.125, "beta": 113.59}, "sites": [["Cs", "2e", 0.1493, 0.25, 0.4047], ["Tl", "2e", 0.3248, 0.25, 0.984], ["Mn", "2e", 0.6788, 0.25, 0.788], ["Cl", "2e", 0.8804, 0.25, 0.0423], ["Cl", "2e", 0.9081, 0.25, 0.6586], ["Cl", "4f", 0.556, 0.4858, 0.2715]], "relaxed_in": "r²SCAN+U+rVV10 (U = 1.7 eV on Mn)", "starting_structure": "a calculated one from the Alexandria database"}, "values": {"electron_mass_mₑ": 0.86, "electron_masses_by_direction_mₑ": {"along a": 0.57, "along b": 0.6, "normal to the ab plane": 11}, "electron_density_of_states_mass_mₑ": 2.0, "effective_density_of_conduction_states_at_300_K_per_cm3": 6.9e+19, "conduction_bottom_at": "near k = (0.5, 0.3, 0)", "distance_to_the_next_conduction_band_of_its_spin_eV": 0.23, "hole_mass_mₑ": 2.2, "hole_masses_by_direction_mₑ": {"along b": 0.77, "along a": 13, "normal to the ab plane": "over 50"}, "hole_density_of_states_mass_mₑ": 5.0, "effective_density_of_valence_states_at_300_K_per_cm3": 2.8e+20, "valence_top_at": "Γ", "distance_to_the_next_valence_band_of_its_spin_eV": 0.11}, "ground_state": {"method": "r²SCAN+U+rVV10", "program": "dft", "energy_above_hull_meV_per_atom": 54, "magnetic_order": "antiferromagnetic"}, "notes_on_the_results": {"notes": ["Holes, whose edge lies at Γ: 0.77 mₑ along b, 13.3 along a and over 2900 normal to the ab plane, with a harmonic mean of 2.19. Their density-of-states mass, with all bands and valleys, is 5.01 mₑ. At the edge's own wavevector, the next band of its spin lies 0.25 eV lower. Among the states within 0.1 eV of the edge, that vertical distance falls to about 0.11 eV."]}, "run_times": {"this_property": ["r²SCAN+U+rVV10 single point with band energies, 7 runs (14 atoms, 90 k-points, spin-polarised): from 28 s (bands at 2 k-points) to 2.5 min (bands at 285 k-points) on 16 vCPUs, summing to 7.9 min.", "BoltzTraP2, band interpolation and Boltzmann transport (14 atoms, 10 bands, 592 irreducible k-points): 33 s on 4 vCPUs (AMD EPYC).", "Together these used 2.1 vCPU-hours."]}}